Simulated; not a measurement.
{"formula": "PbYIO6", "space_group": "P-31c", "property": "phonon spectrum", "method": {"name": "harmonic phonons by finite displacements in r²SCAN", "program": "Our DFT code for the forces and phonopy 4.13 for the interpolation, with our own scripts for the force constants and sums", "known_error": "In our tests of r²SCAN, 11 of 136 crystals with a measured structure had an imaginary mode, and in 7 crystals whose lowest mode was at 20i to 73i cm⁻¹, VASP's lay within 9 cm⁻¹ of it."}, "notes": ["The force constants are from frozen waves at 4 distinct wavevectors, on a superlattice that is at least 11 Å across.", "The LO–TO splitting is from Born charges and ε∞ found by perturbation theory in our DFT code with r²SCAN.", "The optical frequencies at Γ are without the shift of the longitudinal modes.", "The zone's boundary is listed only where a wave doubles the cell.", "The dispersion's lines are in the reciprocal axes of the conventional cell, and run from Γ up to the wave that doubles the primitive cell. A point with * is interpolated, which is least sure for the lowest branches, and can make a real mode imaginary. At ζ = 0 the longitudinal modes have their shift for that direction.", "A negative frequency is an imaginary one.", "The vibrations are calculated without spin–orbit coupling, which can shift them with such heavy atoms.", "The remaining notes are on the crystal's structure and ground state.", "The gap in r²SCAN is typically 20 to 30% too narrow, by our tests."], "caution": "Some of these results are doubtful; see the notes after them.", "structure": {"cell": {"a": 5.644, "c": 10.079}, "sites": [["Pb", "2b", 0, 0, 0], ["Y", "2c", "1/3", "2/3", 0.25], ["I", "2d", "2/3", "1/3", 0.25], ["O", "12i", 0.0498, 0.399, 0.644]], "relaxed_in": "r²SCAN", "starting_structure": "a calculated one from the Alexandria database"}, "values": {"has_imaginary_modes": true, "most_imaginary_frequency_cm-1": -37, "most_imaginary_at": "M", "highest_frequency_cm-1": 710, "optical_frequencies_at_gamma_cm-1": [46, 57, 57, 70, 70, 72, 72, 81, 91, 99, 103, 158, 158, 185, 185, 192, 240, 253, 253, 260, 260, 292, 323, 324, 324, 334, 334, 405, 405, 420, 420, 457, 471, 471, 476, 476, 497, 538, 541, 557, 557, 586, 599, 599, 611, 611, 638, 638, 681, 682, 686], "highest_longitudinal_frequency_at_gamma_cm-1": 710, "frequencies_at_zone_boundary_cm-1": {"M": [-37, 30, 52, 57, 58, 63, 64, 71, 72, 79, 84, 94, 138, 152, 168, 174, 197, 197, 205, 213, 226, 228, 248, 251, 291, 293, 312, 318, 341, 341, 418, 419, 427, 448, 464, 468, 473, 475, 486, 493, 552, 560, 561, 575, 597, 601, 614, 617, 623, 644, 657, 683, 685, 698], "L": [26, 26, 47, 47, 61, 61, 64, 64, 81, 81, 87, 87, 146, 146, 169, 169, 198, 198, 219, 219, 221, 221, 250, 250, 291, 291, 315, 315, 341, 341, 423, 423, 432, 432, 467, 467, 474, 474, 489, 489, 557, 557, 577, 577, 592, 592, 606, 606, 635, 635, 679, 679, 686, 686], "A": [38, 38, 38, 38, 55, 55, 73, 73, 73, 73, 84, 84, 113, 113, 172, 172, 172, 172, 222, 222, 257, 257, 257, 257, 311, 311, 329, 329, 329, 329, 412, 412, 412, 412, 474, 474, 474, 474, 500, 500, 540, 540, 573, 573, 573, 573, 630, 630, 630, 630, 682, 682, 685, 685]}, "dispersion_cm-1": {"(ζ, 0, 0)": {"ζ = 0": [0, 0, 0, 46, 57, 57, 70, 70, 72, 81, 91, 99, 100, 103, 158, 158, 185, 185, 192, 240, 253, 260, 260, 284, 292, 323, 324, 325, 334, 334, 405, 420, 420, 432, 457, 471, 476, 476, 497, 513, 538, 541, 557, 569, 586, 599, 599, 611, 638, 638, 681, 682, 686, 710], "ζ = 1/4*": [23, 26, 45, 54, 57, 62, 71, 76, 77, 82, 92, 97, 110, 117, 165, 167, 171, 187, 212, 226, 247, 252, 256, 261, 291, 309, 319, 325, 333, 340, 413, 417, 421, 440, 460, 467, 475, 481, 488, 499, 550, 552, 569, 580, 580, 592, 597, 618, 630, 644, 672, 683, 685, 704], "ζ = 1/2": [-37, 30, 52, 57, 58, 63, 64, 71, 72, 79, 84, 94, 138, 152, 168, 174, 197, 197, 205, 213, 226, 228, 248, 251, 291, 293, 312, 318, 341, 341, 418, 419, 427, 448, 464, 468, 473, 475, 486, 493, 552, 560, 561, 575, 597, 601, 614, 617, 623, 644, 657, 683, 685, 698]}, "(ζ, ζ, 0)": {"ζ = 0": [0, 0, 0, 46, 57, 57, 70, 70, 72, 81, 91, 99, 100, 103, 158, 158, 185, 185, 192, 240, 253, 260, 260, 284, 292, 323, 324, 325, 334, 334, 405, 420, 420, 432, 457, 471, 476, 476, 497, 513, 538, 541, 557, 569, 586, 599, 599, 611, 638, 638, 681, 682, 686, 710], "ζ = 1/3*": [32, 32, 52, 58, 58, 60, 77, 77, 82, 82, 88, 98, 146, 146, 166, 168, 189, 189, 216, 216, 222, 222, 242, 257, 292, 292, 318, 318, 336, 341, 415, 415, 430, 457, 465, 465, 467, 472, 490, 490, 556, 556, 577, 583, 583, 585, 607, 607, 654, 656, 656, 670, 688, 688], "ζ = 1/2": [-37, 30, 52, 57, 58, 63, 64, 71, 72, 79, 84, 94, 138, 152, 168, 174, 197, 197, 205, 213, 226, 228, 248, 251, 291, 293, 312, 318, 341, 341, 418, 419, 427, 448, 464, 468, 473, 475, 486, 493, 552, 560, 561, 575, 597, 601, 614, 617, 623, 644, 657, 683, 685, 698]}, "(0, 0, ζ)": {"ζ = 0": [0, 0, 0, 57, 57, 68, 70, 70, 72, 72, 81, 99, 103, 116, 158, 158, 185, 185, 214, 240, 253, 253, 260, 260, 292, 323, 324, 324, 334, 334, 405, 405, 420, 420, 471, 471, 476, 476, 497, 503, 538, 541, 557, 557, 599, 599, 611, 611, 638, 638, 681, 682, 684, 686], "ζ = 1/4*": [20, 20, 29, 51, 51, 72, 72, 73, 73, 73, 74, 91, 109, 115, 162, 162, 181, 181, 216, 233, 254, 254, 259, 259, 298, 320, 325, 325, 333, 333, 407, 407, 418, 418, 472, 472, 475, 475, 498, 502, 539, 541, 562, 562, 588, 588, 620, 620, 636, 636, 681, 682, 684, 686], "ζ = 1/2": [38, 38, 38, 38, 55, 55, 73, 73, 73, 73, 84, 84, 113, 113, 172, 172, 172, 172, 222, 222, 257, 257, 257, 257, 311, 311, 329, 329, 329, 329, 412, 412, 412, 412, 474, 474, 474, 474, 500, 500, 540, 540, 573, 573, 573, 573, 630, 630, 630, 630, 682, 682, 685, 685]}}, "density_of_states": {"bin_width_cm-1": 40, "percent_of_modes": [3, 13, 7, 3, 7, 6, 5, 6, 5, 0, 6, 8, 4, 4, 7, 6, 3, 5], "percent_imaginary": 0.5}, "mean_frequency_cm-1": null, "zero_point_energy_meV_per_atom": null, "vibrational_entropy_J_per_K_mol_atoms": null, "isochoric_heat_capacity_J_per_K_mol_atoms": null}, "ground_state": {"method": "r²SCAN", "program": "our DFT code", "energy_above_hull_meV_per_atom": 37, "magnetic_order": "none"}, "notes_on_the_results": {"notes": ["There are imaginary modes at 1 of the 4 wavevectors that were calculated. The lowest calculated mode is 37i cm⁻¹ at M. It has 46% of its kinetic energy on Pb, 37% on Y and 15% on O. Y moves furthest. So the crystal would distort at 0 K, unless zero-point motion prevents it. Heat can make such a structure stable, which harmonic phonons can't show.", "The sums over the modes don't count as values, since they need every mode to be real. With every imaginary mode, which is 0.5% of all, taken as a real one of the same size, the sums over the zone give a mean frequency of 338 cm⁻¹, a zero-point energy of 62.9 meV per atom, and at 298 K an entropy of 23.7 and a heat capacity of 19.3 J/(K·mol of atoms). The lowest gap in the spectrum runs from 344 to 405 cm⁻¹."]}, "run_times": {"this_property": ["Our DFT code, r²SCAN single point (18 atoms, 96 k-points): 13 s on 4 vCPUs (Intel Xeon).", "Our DFT code, r²SCAN single point, 47 runs: from 15 s (18 atoms, 96 k-points) to 60 s (36 atoms, 48 k-points) on 16 vCPUs, summing to 29 min.", "Our DFT code, r²SCAN DFPT permittivity and Born charges with their ground state (18 atoms, 75 k-points, further k-points of its own for the field's response): 26 s on 16 vCPUs (AMD EPYC).", "phonopy, phonon spectrum and thermal properties from given force constants (18 atoms): 5 s on 4 vCPUs (AMD EPYC).", "phonopy, phonon density of states from given force constants (18 atoms): 3 s on 4 vCPUs (AMD EPYC).", "phonopy, phonon dispersion from given force constants (18 atoms): 2 s on 4 vCPUs (AMD EPYC).", "Together these used 7.9 vCPU-hours."]}}